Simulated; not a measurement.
{"formula": "LaCu2CmO4", "space_group": "P-3m1", "property": "refractive index and optical absorption", "method": {"name": "r²SCAN by independent particles, moved to HSE06's gap, without excitons, local fields, phonons or spin–orbit coupling", "program": "dft", "known_error": "We have no test on magnets, and in our tests on 54 other crystals with direct gaps over 1.2 eV, it missed the refractive index measured below the gap by 3% on average."}, "notes": ["Spin–orbit coupling, which is left out, narrows the band gap by an estimated 0.16 eV, and may move the onsets by as much.", "The onsets share the error of HSE06's gap. We have no test on such magnets, and in our tests on four magnetic dioxides of actinides HSE06 missed the measured gap by 0.3 eV on average.", "The remaining notes are on the crystal's structure and ground state.", "Nearly all the compounds of Cm from which the hull is built are copies of like elements' compounds, so a missing competing phase is likelier than usual.", "r²SCAN binds monovalent Cu in oxides too weakly against divalent Cu and the metal, by about 0.1 eV for each Cu atom in our test against measurement. So it makes Cu₂O unstable against CuO and Cu, though the real one is stable.", "A non-collinear magnetic order, of which none was calculated, may be lower.", "The gap in r²SCAN is typically 20 to 30% too narrow, by our tests.", "With spin–orbit coupling a gap in r²SCAN is usually too narrow, so it needn't be nearer the real one than the gap without.", "r²SCAN can choose the wrong magnetic order, or give one to a crystal that really has none."], "caution": "Some of these results are doubtful; see the notes after them.", "values": {"refractive_index_at_long_wavelengths": 2.08, "electronic_permittivity": 4.34, "refractive_index_at_589_nm": 2.17, "refractive_index_at_589_nm_by_polarisation": {"across c": 2.22, "along c": 2.07}, "birefringence_at_long_wavelengths": 0.12, "birefringence_at_589_nm": 0.15, "abbe_number": 17, "onset_of_direct_absorption_at_1_per_μm_eV": 3.88, "onset_above_band_gap_eV": 0.08, "onset_of_direct_absorption_at_10_per_μm_eV": 4.2, "direct_absorption_at_589_nm_per_μm": 0, "efficiency_of_an_ideal_solar_cell_0.5_μm_thick_by_direct_absorption_percent": 0.1}, "structure": {"cell": {"a": 3.78, "c": 11.299}, "sites": [["La", "1a", 0, 0, 0], ["Cu", "2d", "1/3", "2/3", 0.2529], ["Cm", "1b", 0, 0, 0.5], ["O", "2d", "1/3", "2/3", 0.0938], ["O", "2d", "1/3", "2/3", 0.4119]], "relaxed_in": "r²SCAN", "starting_structure": "a guess, made by putting other elements into another crystal's structure, with its cell estimated from like compounds, by learned potentials and a fit to DFT's volumes"}, "ground_state": {"method": "r²SCAN", "program": "dft", "energy_above_hull_meV_per_atom": 39, "magnetic_order": "antiferromagnetic"}, "notes_on_the_results": {"notes": ["Every transition is moved up by 1.23 eV, which makes the least direct gap 3.85 eV, as in HSE06. The band gap in HSE06 is 3.80 eV, and without phonons nothing is absorbed between the two.", "The transition across r²SCAN's least direct gap is weak: its Kane energy 2|p|²/m is 0.28 eV, as a mean over polarisations (0.06 across c and 0.73 along c). The first transition at that point whose mean Kane energy is 1 eV or more lies 0.38 eV higher.", "Some polarisation reaches 1 per μm at 3.85 eV, and at 3.94 eV all of them do, a spread of 0.09 eV. By axis, it is first reached at 3.92 eV across c and 3.85 eV along c.", "Up to 11 eV, the mean ε₂, smoothed by 0.1 eV, has peaks of 6.3 at 4.8 eV, 3.8 at 7.5 eV and 3.9 at 8.1 eV.", "In a magnet one shift for all transitions is crude, and those within an ion's own shell, which colour many such crystals, are missing. If p, d or f levels of Cm form a band edge, spin–orbit coupling mixes them, which can brighten a weak or forbidden transition, though not one that parity forbids, and can shrink the spread between polarisations. r²SCAN misplaces the f levels of La and Cm, so the transitions from or to them are unreliable.", "The order of its spins splits polarisations that the given structure makes alike, so the spread of the onsets is unsure, and the birefringence may owe something to that order.", "The remaining notes are on the crystal's structure and ground state.", "The ground state's band edges weren't searched for again with spin–orbit coupling, so its gap with that may be too wide."]}, "run_times": {"this_property": ["HSE06 single point with band energies (32 atoms, 12 k-points, bands at 5 k-points, spin-polarised): 17 min on 32 vCPUs (Intel Xeon).", "r²SCAN single point with independent-particle optics, 2 runs (32 atoms, 144 k-points, spin-polarised): 3.9 min (1 k-point for the optics, 151 empty bands) and 4.2 h (208 empty bands, k·p interpolation between the k-points) on 16 vCPUs (Intel Xeon).", "Together these used 77 vCPU-hours."]}}